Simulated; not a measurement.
{"formula": "CaIr2Ga2", "space_group": "P4/nmm", "property": "plasma frequency and Fermi velocity", "method": {"name": "r²SCAN", "program": "The DFT code and BoltzTraP2 26.3.1", "known_error": "In our tests on 28 metals, its plasma frequencies missed the measured ones by 13% in the median and were mostly too high, most of all in the magnets Fe and FeSn, at 1.7 and 2.6 times the measured."}, "notes": ["BoltzTraP2 interpolated the bands from 288 irreducible k-points. The sums over the Fermi surface are at 300 K, without spin–orbit coupling. The plasma frequency is Drude's, unscreened. All electrons are taken to have one mean free path λ, which isn't calculated. Correlations that make electrons heavier are left out."], "values": {"plasma_frequency_eV": 3.79, "rms_fermi_velocity_1e5_m_per_s": 5.77, "resistivity_times_mean_free_path_1e-16_ohm_m2": 20.3, "lowest_plasma_frequency_eV": 2.42, "highest_plasma_frequency_eV": 4.32, "resistivity_times_mean_free_path_along_best_axis_1e-16_ohm_m2": 15.8, "resistivity_times_mean_free_path_along_worst_axis_1e-16_ohm_m2": 47.0}, "structure": {"origin_choice": 2, "cell": {"a": 4.237, "c": 10.121}, "sites": [["Ca", "2c", 0.25, 0.25, 0.2383], ["Ir", "2a", 0.75, 0.25, 0], ["Ir", "2c", 0.25, 0.25, 0.6289], ["Ga", "2b", 0.75, 0.25, 0.5], ["Ga", "2c", 0.25, 0.25, 0.8727]], "relaxed_in": "r²SCAN", "starting_structure": "a calculated one from the Open Quantum Materials Database"}, "ground_state": {"method": "r²SCAN", "program": "dft", "energy_above_hull_meV_per_atom": 0, "magnetic_order": "none"}, "notes_on_the_results": {"notes": ["The plasma frequency is 4.32 eV in the ab plane and 2.42 along c, with a root mean square of 3.79. On their own k-mesh, these sums have 0.30 states per eV and atom at the Fermi level.", "The resistivity times λ is 15.8 × 10⁻¹⁶ Ω m² in the ab plane and 47.0 along c, with a harmonic mean of 20.3."]}, "run_times": {"this_property": ["r²SCAN single point with band energies (10 atoms, 256 k-points, bands at 50 k-points): 17 s on 4 vCPUs (AMD EPYC).", "r²SCAN single point with band energies, 4 runs (10 atoms, 256 k-points): from 12 s (bands at 288 k-points) to 19 s (bands at 320 k-points) on 16 vCPUs (AMD EPYC), summing to 59 s.", "BoltzTraP2, band interpolation and Boltzmann transport, 3 runs (10 atoms, 9 bands): from 5 s (50 irreducible k-points) to 6 s (288 irreducible k-points) on 4 vCPUs (AMD EPYC), summing to 16 s.", "Together these used 18 vCPU-minutes."]}}